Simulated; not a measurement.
{"what": "the W 4f and S 2p XPS lines at a defect", "defect": "a vacancy of S", "place": "1.5 Å into the monolayer WS₂ from interface 2, monolayer WS₂ over amorphous HfO₂", "stack": "amorphous HfO₂ on monolayer WS₂", "model": "The clean cell has 198 atoms and is 12.7 × 11.0 Å in the plane. It repeats 6 Å of monolayer WS₂ and 13 Å of amorphous HfO₂, with no vacuum. The periodic stack alternates unstrained monolayer WS₂ with amorphous HfO₂, whose outermost O atoms are 11 Å apart, across van der Waals gaps. One S atom has a weak bond of 2.9 Å to an exposed Hf. The oxide's faces have 2.9 hydroxyl groups per nm². The oxide was melted and quenched alone, between flat walls, on the learned potential NEP89, and then annealed on the learned potential PET-MAD, while a restraint kept the film from polarising along the normal. This one was chosen from 8 that r²SCAN+rVV10 relaxed, by their energies, gaps, built-in fields and odd coordinations. It was made with Mo, of which W then replaced all. r²SCAN+rVV10 aged it by keeping whichever of 294 local disturbances lowered it without ordering the glass further, and relaxed its atoms and its period. It is one model of many possible local structures.", "method": "XPS binding energies by ΔSCF in VASP 6.6.1, with plane waves to 420 eV and PAW potentials, in the screened hybrid HSE06, the meta-GGA r²SCAN and the GGA PBEsol, each self-consistent. A binding energy is the total energy with one core electron taken from one atom, less the ground state's, with the atoms held. The valence electrons relax about the hole. The hole is spherical and has no spin, and the other core electrons are frozen, so there are no multiplets, spin–orbit splittings, satellites or widths. The structures were relaxed beforehand in our DFT code's HSE06 with D3(BJ). The runs have the one k-point (¼, ¼, ¼). The electron leaves the cell, and the hole's periodic images are removed by this study's own solution of Komsa and Pasquarello's model, with the layers' calculated optical permittivities. That leaves a lone hole at its nearest interface, with the thick layer on each side going on for ever, and with any layer of under 8.5 Å between them as it is. No layer has free carriers. That model has 0.9 Å of vacuum on each side of the monolayer, which best fitted the calculated potential about holes in such stacks. The defect has the lowest form that a search found near its site, from starts that were built by rule or proposed by learned potentials. It's named as it was built, and its bonds show what it became. Only a few of the added and near atoms have a hole. Most near ones were picked for a bond to an added atom or for the largest change of their potential in our DFT code, so they aren't typical. Each charge has the spin that a search for lower electronic states found in our DFT code, and keeps it with the hole. Of the charges that stayed at the defect, those given are up to three that HSE06 has lowest as the Fermi level crosses the gap of monolayer WS₂, with the one at its top, and the neutral one of a bare O vacancy. None under −4 was tried, and those over +4 only for some impurities and added protons. The defect's own images are removed by that model too, with static permittivities, and its cell is lined up with the clean stack at the far atoms. The PAW files are H, Hf_sv_GW, O, S_GW and W_sv_GW. VASP's warning from BRMIX comes once, as a charged cell's run starts from neutral atoms' densities, and is harmless there. Where mixing didn't settle, a run went on by direct minimisation, and any error from FEXCP is that first try's.", "known_errors": "Against measurements, this study's HSE06 values (r²SCAN's at metals) were off on average by 0.32 eV (28.4%) in 55 shifts of atoms at interfaces or defects (with the right sign in 50 of the 51 of 0.3 eV or more), 0.33 eV (12.1%) in 16 shifts between layers (with the right sign in 16 of the 16 of 0.3 eV or more) and 0.42 eV (42% of a typical shift of 1 eV) in 38 lines counted from another element's or from a metal's Fermi level. Our marks are 25% with nine right signs in ten for each of the first two groups, and 0.5 eV for the third. By those, the first misses. Without GeO₂'s values, whose miss led us to change Ge's PAW file, the first group was 0.29 eV (26.6%) off, and the first misses. 49 more measured values have no calculated one. A measured peak's assignment to a bonding is itself often inferred, and some were measured on another shell, as Ga's and Ge's 3d. Of the shifts in the first two groups, W's 3 were 0.08 eV (22%) off, too small. As a test of the frozen core, HSE06's shifts between gas molecules were set against all-electron ΔSCF in PySCF: W 4f was, in one shift, 0.20 eV (5%) too large; S 2p was, on average over 2 shifts, 0.52 eV (7%) too large. In r²SCAN, a cell of twice the area moved six shifts in three clean stacks by up to 0.04 eV (4% of a shift of 1 eV), and a 4 × 4 mesh of k-points by up to 0.01. A shift between two layers includes this model's interface dipole. Its error can only be judged from the band offsets, which have the functional's own error too. Over this study's defects the size checks average 0.02, 0.03 and 0.07 eV at charges 0, ±1 and ±2 (about 9, 3 and 6% of the initial-state changes), though far-reaching forms have none. At ±3 and ±4, where few have one, the correction for the defect's images averages 0.4 eV (25%). No higher charge has one, so those are the least sure. ", "notes": ["An unpaired electron splits the lines of the atoms that it lies on, and the values are of the mean."], "conventions": "A shift is positive where the binding energy is higher, and counts from a layer's mean line in the clean stack: W 4f and S 2p from that of the monolayer WS₂. A mean line is that of the layer's regular inner atoms, with their mean initial state and the mean screening of up to three of them. A shift's initial-state part is that of the core's Kohn–Sham level in the ground state, and its final-state part is the rest, which comes from how the hole is screened. Each binding energy is calculated as a difference from the same line in a gas, and put on an absolute scale by the measured W 4f₇/₂ at 37.92 eV in W(CO)₆ (as given in Chen, Lawrence Berkeley Laboratory preprint LBL-11443, 1980) and S 2p₃/₂ at 170.2 eV in H₂S (as given in Jolly, Lawrence Berkeley Laboratory report LBL-2565, 1974). A shift uses no measured value. The valence edge of monolayer WS₂ is the lone sheet's, at the layer's middle in the clean stack, in each functional's own bands, and a crystal's includes spin–orbit coupling. Its distance from this cell's last filled level is our DFT code's, with r²SCAN's for PBEsol. A measurement from the Fermi level is higher by that level's height over the edge. An IAO charge is an atom's charge in our DFT code's intrinsic atomic orbitals, in HSE06, without the hole. Atoms keep their numbers in the clean stack. A depth counts from the plane that divides two layers, which an interface's own atoms can lie on either side of. Interface 1 is monolayer WS₂ under amorphous HfO₂. Interface 2 is monolayer WS₂ over amorphous HfO₂. Added atoms follow the last. A change is an atom's binding energy with the defect, less its own in the clean stack. Places in Å count from the defect's centre, with z across the layers. A size check is what a cell of twice the area, relaxed again, would add to a line's initial-state part, going by the potential at that atom in our DFT code's HSE06. The values don't include it.", "mean_lines_of_the_clean_stack": [{"line": "W 4f", "layer": "monolayer WS₂", "inner_atoms": 16, "of_which_a_hole_counts_in_the_mean": 1, "shift_eV": "the zero", "W 4f₇/₂ binding energy from the valence edge of monolayer WS₂, eV": {"HSE06": 31.69, "r²SCAN": 31.62, "PBEsol": 31.61}, "standard_deviation_of_their_initial_state_shifts_in_PBEsol_eV": 0.04, "slope_of_the_layer's_initial_state_shifts_along_z_in_PBEsol_eV_per_nm": -0.07, "part of the line that is screening by the other layers, in the continuum model, eV": 0.11}, {"line": "S 2p", "layer": "monolayer WS₂", "inner_atoms": 31, "of_which_a_hole_counts_in_the_mean": 1, "shift_eV": "the zero", "S 2p₃/₂ binding energy from the valence edge of monolayer WS₂, eV": {"HSE06": 161.3, "r²SCAN": 161.44, "PBEsol": 161.71}, "standard_deviation_of_their_initial_state_shifts_in_PBEsol_eV": 0.07, "slope_of_the_layer's_initial_state_shifts_along_z_in_PBEsol_eV_per_nm": -0.07, "part of the line that is screening by the other layers, in the continuum model, eV": 0.13}], "the_same_atoms_in_the_clean_stack": [{"atom": "W26", "place": "3.1 Å into the monolayer WS₂ from interface 2", "bonds_angstrom": {"S15": 2.381, "S14": 2.395, "S28": 2.397, "S27": 2.402, "S13": 2.403, "S16": 2.404}, "iao_charge": 0.43, "W 4f shift, eV": {"HSE06": -0.04, "r²SCAN": -0.04, "PBEsol": -0.04}, "parts_of_PBEsol's_shift_eV": {"initial_state": -0.05, "final_state": 0.01}}, {"atom": "S13", "place": "1.5 Å into the monolayer WS₂ from interface 1", "bonds_angstrom": {"W23": 2.39, "W12": 2.402, "W26": 2.403}, "bond_angles_degrees": [83, 83, 83], "iao_charge": -0.18, "S 2p shift, eV": {"HSE06": -0.08, "r²SCAN": -0.07, "PBEsol": -0.08}, "parts_of_PBEsol's_shift_eV": {"initial_state": -0.06, "final_state": -0.02}}], "with_the_defect": [{"charge": "0", "net_spin_moment_mu_B": 0, "Fermi levels at which our DFT code's HSE06 has it lowest of the charges that stayed at the defect, in eV over the valence edge of monolayer WS₂ where that layer comes nearest, in a gap of 2.07 eV": [0.0, 1.53], "place": "1.5 Å into the monolayer WS₂ from interface 2", "atoms_with_a_hole": [{"atom": "W26", "which": "2.3 Å from the defect's centre", "place": "3.0 Å into the monolayer WS₂ from interface 1", "bonds_angstrom": {"S15": 2.372, "S13": 2.374, "S27": 2.39, "S28": 2.394, "S16": 2.4}, "iao_charge": 0.39, "W 4f shift, eV": {"HSE06": -0.1, "r²SCAN": -0.12, "PBEsol": -0.12}, "parts_of_PBEsol's_shift_eV": {"initial_state": -0.06, "final_state": -0.06}, "change_eV": {"HSE06": -0.06, "r²SCAN": -0.08, "PBEsol": -0.08}, "parts_of_PBEsol's_change_eV": {"initial_state": -0.01, "final_state": -0.07}, "size_check_eV": 0.0}, {"atom": "S13", "which": "3.2 Å from the defect's centre", "place": "1.4 Å into the monolayer WS₂ from interface 1", "bonds_angstrom": {"W23": 2.362, "W12": 2.373, "W26": 2.374}, "bond_angles_degrees": [79, 79, 80], "iao_charge": -0.14, "S 2p shift, eV": {"HSE06": -0.18, "r²SCAN": -0.18, "PBEsol": -0.18}, "parts_of_PBEsol's_shift_eV": {"initial_state": -0.19, "final_state": 0.01}, "change_eV": {"HSE06": -0.1, "r²SCAN": -0.1, "PBEsol": -0.11}, "parts_of_PBEsol's_change_eV": {"initial_state": -0.13, "final_state": 0.02}, "size_check_eV": 0.0}], "near_atoms_angstrom": {"W26": [0.05, 1.64, 1.61], "W12": [-1.47, -0.99, 1.6], "W23": [1.56, -1.0, 1.64], "S16": [-1.48, 2.57, 0.01], "S28": [1.6, 2.58, 0.04], "S44": [-3.03, -0.12, 0.01], "S25": [3.1, -0.1, 0.06], "S5": [-1.48, -2.79, 0.03], "S11": [1.58, -2.79, 0.06], "S13": [0.04, -0.11, 3.21], "O140": [0.32, -0.9, -3.29], "W48": [-3.08, 1.7, 1.55], "O181": [1.75, 1.09, -3.36], "W38": [3.18, 1.71, 1.6], "Hf76": [-0.48, 0.9, -3.91], "W9": [0.04, -3.75, 1.6], "O136": [-2.37, 1.64, -3.22]}, "PBEsol's initial-state changes of the near atoms' lines, with no hole, eV": {"W26 4f": -0.01, "W12 4f": -0.03, "W23 4f": -0.03, "S16 2p": 0.01, "S28 2p": 0.0, "S44 2p": -0.01, "S25 2p": 0.0, "S5 2p": -0.02, "S11 2p": 0.0, "S13 2p": -0.13, "O140 1s": 0.0, "W48 4f": 0.02, "O181 1s": -0.01, "W38 4f": 0.03, "Hf76 4f": 0.01, "W9 4f": 0.02, "O136 1s": 0.01}}, {"charge": "−1", "net_spin_moment_mu_B": 1, "hirshfeld_spins_in_dft's_HSE06": {"W12": 0.4, "W26": 0.45}, "Fermi levels at which our DFT code's HSE06 has it lowest of the charges that stayed at the defect, in eV over the valence edge of monolayer WS₂ where that layer comes nearest, in a gap of 2.07 eV": [1.53, 2.07], "place": "1.5 Å into the monolayer WS₂ from interface 2", "atoms_with_a_hole": [{"atom": "W26", "which": "2.4 Å from the defect's centre", "place": "3.0 Å into the monolayer WS₂ from interface 1", "bonds_angstrom": {"S27": 2.368, "S13": 2.378, "S15": 2.384, "S28": 2.389, "S16": 2.41}, "iao_charge": 0.34, "W 4f shift, eV": {"HSE06": -0.93, "r²SCAN": -0.9, "PBEsol": -0.84}, "parts_of_PBEsol's_shift_eV": {"initial_state": -0.78, "final_state": -0.06}, "change_eV": {"HSE06": -0.89, "r²SCAN": -0.85, "PBEsol": -0.8}, "parts_of_PBEsol's_change_eV": {"initial_state": -0.73, "final_state": -0.07}, "size_check_eV": 0.01}, {"atom": "S13", "which": "3.2 Å from the defect's centre", "place": "1.4 Å into the monolayer WS₂ from interface 1", "bonds_angstrom": {"W23": 2.359, "W12": 2.378, "W26": 2.378}, "bond_angles_degrees": [78, 79, 83], "iao_charge": -0.18, "S 2p shift, eV": {"HSE06": -0.65, "r²SCAN": -0.61, "PBEsol": -0.59}, "parts_of_PBEsol's_shift_eV": {"initial_state": -0.66, "final_state": 0.07}, "change_eV": {"HSE06": -0.57, "r²SCAN": -0.54, "PBEsol": -0.52}, "parts_of_PBEsol's_change_eV": {"initial_state": -0.6, "final_state": 0.08}, "size_check_eV": 0.01}], "near_atoms_angstrom": {"W23": [1.52, -0.91, 1.6], "W12": [-1.46, -0.98, 1.61], "W26": [0.1, 1.76, 1.62], "S44": [-3.02, -0.07, 0.0], "S16": [-1.45, 2.66, 0.01], "S25": [3.09, -0.01, 0.04], "S5": [-1.48, -2.75, 0.01], "S28": [1.62, 2.68, 0.02], "S11": [1.56, -2.72, 0.04], "S13": [0.03, -0.02, 3.2], "O140": [0.32, -0.92, -3.29], "W48": [-3.07, 1.77, 1.53], "O181": [1.74, 1.07, -3.36], "W38": [3.2, 1.81, 1.58], "W9": [0.03, -3.69, 1.6], "Hf76": [-0.48, 0.88, -3.9], "O136": [-2.38, 1.63, -3.23]}, "PBEsol's initial-state changes of the near atoms' lines, with no hole, eV": {"W23 4f": -0.49, "W12 4f": -0.7, "W26 4f": -0.73, "S44 2p": -0.39, "S16 2p": -0.38, "S25 2p": -0.33, "S5 2p": -0.36, "S28 2p": -0.37, "S11 2p": -0.35, "S13 2p": -0.6, "O140 1s": -0.06, "W48 4f": -0.3, "O181 1s": -0.06, "W38 4f": -0.31, "W9 4f": -0.31, "Hf76 4f": -0.02, "O136 1s": -0.04}}], "agreement_of_the_functionals_on_the_changes": {"margin": 0.1, "all methods": {"on_each_atom's_sign": {"agree": 2, "disagree": 0, "too_close_to_tell": 2}, "on_each_pair's_order": {"agree": 5, "disagree": 0, "too_close_to_tell": 1}}, "r²SCAN against HSE06": {"on_each_atom's_sign": {"agree": 2, "disagree": 0, "too_close_to_tell": 2}, "on_each_pair's_order": {"agree": 5, "disagree": 0, "too_close_to_tell": 1}, "mean_difference": 0.0125, "mean_absolute_difference_as_percent_of_the_mean_size": 5.6, "mean_absolute_difference_in_changes_between_atoms_as_percent_of_their_mean_size": 7.1}, "PBEsol against HSE06": {"on_each_atom's_sign": {"agree": 2, "disagree": 0, "too_close_to_tell": 2}, "on_each_pair's_order": {"agree": 5, "disagree": 0, "too_close_to_tell": 1}, "mean_difference": 0.0275, "mean_absolute_difference_as_percent_of_the_mean_size": 10.5, "mean_absolute_difference_in_changes_between_atoms_as_percent_of_their_mean_size": 13.2}}, "median minutes for one hole on 32 CPUs, with each functional starting from the last one's orbitals": {"PBEsol": 4.6, "r²SCAN": 7.0, "HSE06": 41.1}, "run_times": ["single points of the ground state in VASP, in PBEsol, then r²SCAN, then HSE06, 3 runs (197 to 198 atoms): 2,594 to 6,823 s each on 32 vCPUs (AMD EPYC).", "single points with a core hole in VASP, in PBEsol, then r²SCAN, then HSE06, 8 runs (197 to 198 atoms): 2,325 to 6,768 s each on 32 vCPUs (AMD EPYC, Intel Xeon).", "single points with a core hole in VASP, in PBEsol, then r²SCAN, 2 runs (197 atoms): 714 to 1,035 s each on 32 vCPUs (AMD EPYC)."]}